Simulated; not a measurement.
{"material": "amorphous Al₀.₆Y₀.₄O₁.₂₉N₀.₁₄ on GaN", "family": "amorphous insulators on GaN and silicon carbide", "design": {"channel": "GaN", "host": "Al", "guest": "Y", "share": 0.4, "nitrogen": 0.1}, "what": "one cell of amorphous Al₀.₆Y₀.₄O₁.₂₉N₀.₁₄", "formula": "Al28Y19N7O60", "method": "Quenched from the melt with the learned potential PET-MAD, which also gave the vibrations, and relaxed with its cell in r²SCAN (our DFT code). The gap with vibrations is from one snapshot, so its difference from the gap at rest is noisy. A gap is at Γ. It passes over one filled level for every 20 anions, and up to as many empty ones that are spread over fewer than ten atoms. The optical permittivity is from r²SCAN in VASP.", "check_against_measurements": {"summary": "Barriers for holes were compared with 18 photoemission values from three groups, mostly of simple oxides on GaN. A change of insulator within one group's values was 0.63 eV off, against 1.03 eV for predicting no change, but among the metal oxides alone it was hardly better than predicting no change. Barriers for electrons failed the same check (1.6 eV off, no better than no change), and oxynitrides, the interface's own dipole and the other properties are unchecked.", "properties": {"barrier for holes": {"bar": "missed, with an error in a change of 0.63 eV, where 0.5 was allowed and predicting no change gives 1.03", "least_change_taken_as_resolved": "0.65 eV"}}, "failed": {"barrier for electrons": "an error in a change of 1.63 eV, against a bar of 0.50 and 1.60 for predicting no change"}}, "known_limit": "Against 12 measured cases on GaN and SiC, ten of this method's conduction edges were within about 0.8 eV, as often high as low. MgO's was about 3 eV too low, and that of an oxide of Al and Ti 1.5 eV too high. So a change in the barrier for electrons between insulators was no better than predicting none.", "caveats": ["By our own rule, a cell is partly crystallised if its cations' strongest Bragg peak is over half a perfect crystal's. Glassy ones have 0.15 to 0.4 of it, and some lie between.", "The hybrid's gaps of these glasses can miss those of real films by about 2 eV either way. Silica's is 9.9 eV against a measured 8.9 (Afanas'ev and Stesmans, 2000), and MgO's barriers on GaN are 2.3 eV for holes and 0.1 for electrons, against a measured 1.2 and 2.8 (Supardan and colleagues, 2019)."], "quench_ps": 13.8, "partly_crystallised": false, "density_g_cm3": 3.732, "optical_permittivity_zz": 3.194, "gap_ev": {"r2scan": 3.82, "hse06": 4.742, "dielectric_dependent_pbe0": 6.023, "dielectric_dependent_pbe0_with_vibrations": 5.772}, "cations": {"Al": {"anions_around": 4.143, "median_bond_angstrom": 1.794}, "Y": {"anions_around": 6.053, "median_bond_angstrom": 2.297}}, "largest_force_left_ev_angstrom": 0.043, "structure_from_learned_potential": {"lattice_angstrom": [[11.605, 0.0, 0.0], [0.0, 11.605, 0.0], [0.0, 0.0, 11.605]], "sites_fractional": [["Al", 0.6743, 0.0437, 0.6173], ["O", 0.589, 0.5376, 0.7637], ["O", 0.7622, 0.7018, 0.1376], ["O", 0.8406, 0.9363, 0.2513], ["O", 0.6547, 0.3166, 0.0456], ["O", 0.2433, 0.714, 0.0917], ["Al", 0.9039, 0.6091, 0.8287], ["Al", 0.5865, 0.4637, 0.3828], ["O", 0.4098, 0.7143, 0.3522], ["Y", 0.3707, 0.9012, 0.3537], ["O", 0.0535, 0.9999, 0.4315], ["O", 0.0539, 0.3427, 0.1502], ["Y", 0.9135, 0.9959, 0.7189], ["Y", 0.622, 0.8814, 0.9898], ["Y", 0.4011, 0.1401, 0.1879], ["O", 0.7067, 0.0485, 0.0144], ["O", 0.9274, 0.683, 0.9612], ["Y", 0.978, 0.3858, 0.9804], ["O", 0.023, 0.4618, 0.573], ["O", 0.3912, 0.506, 0.6174], ["Al", 0.6195, 0.1668, 0.0457], ["Al", 0.3985, 0.6983, 0.0653], ["O", 0.7765, 0.9271, 0.6], ["O", 0.3429, 0.9657, 0.1836], ["Al", 0.3769, 0.4055, 0.5103], ["Al", 0.1433, 0.1436, 0.9537], ["O", 0.5297, 0.7651, 0.1148], ["N", 0.0954, 0.9082, 0.6669], ["O", 0.5652, 0.8929, 0.3653], ["O", 0.415, 0.5678, 0.1487], ["O", 0.3459, 0.3211, 0.1696], ["O", 0.8774, 0.2489, 0.9143], ["Y", 0.4744, 0.8564, 0.7477], ["O", 0.6173, 0.5304, 0.5147], ["Al", 0.5409, 0.2079, 0.4346], ["Y", 0.2284, 0.6525, 0.8843], ["O", 0.7811, 0.7191, 0.4128], ["O", 0.5316, 0.0079, 0.6473], ["O", 0.2406, 0.3735, 0.4524], ["Al", 0.0924, 0.147, 0.427], ["Al", 0.3705, 0.5839, 0.2945], ["O", 0.8967, 0.9416, 0.8915], ["Y", 0.1881, 0.9102, 0.0901], ["O", 0.8242, 0.4489, 0.1247], ["N", 0.1479, 0.8354, 0.902], ["O", 0.4744, 0.179, 0.0044], ["Al", 0.8239, 0.2298, 0.776], ["Al", 0.1798, 0.9452, 0.7947], ["O", 0.4322, 0.4724, 0.3791], ["O", 0.9466, 0.2004, 0.6829], ["Al", 0.0993, 0.1973, 0.7039], ["Al", 0.1274, 0.3446, 0.5425], ["Al", 0.2603, 0.3318, 0.8298], ["Y", 0.5863, 0.7219, 0.4214], ["O", 0.7584, 0.3446, 0.6991], ["Al", 0.9893, 0.8216, 0.913], ["N", 0.9914, 0.6674, 0.2274], ["O", 0.4938, 0.9706, 0.9049], ["Y", 0.754, 0.3017, 0.2293], ["Al", 0.5562, 0.636, 0.8829], ["Al", 0.9107, 0.7253, 0.1063], ["O", 0.8861, 0.1724, 0.2098], ["Al", 0.1565, 0.981, 0.5467], ["O", 0.0265, 0.5137, 0.8375], ["O", 0.3165, 0.4509, 0.9045], ["O", 0.6668, 0.1271, 0.4839], ["O", 0.6141, 0.1421, 0.1987], ["O", 0.4538, 0.2754, 0.5397], ["O", 0.987, 0.7485, 0.5248], ["N", 0.5984, 0.5485, 0.01], ["N", 0.1659, 0.3492, 0.701], ["O", 0.5374, 0.7253, 0.6094], ["O", 0.4433, 0.1108, 0.3712], ["O", 0.2684, 0.0692, 0.9894], ["O", 0.3007, 0.951, 0.5186], ["O", 0.1551, 0.6382, 0.6994], ["Al", 0.6194, 0.6413, 0.1374], ["O", 0.8092, 0.4149, 0.3749], ["Y", 0.3689, 0.1121, 0.617], ["Y", 0.8128, 0.7391, 0.595], ["Y", 0.8707, 0.3592, 0.5381], ["O", 0.9461, 0.7501, 0.7596], ["O", 0.1445, 0.2898, 0.9285], ["Y", 0.8818, 0.0199, 0.0766], ["Y", 0.9769, 0.8383, 0.3509], ["O", 0.6274, 0.5714, 0.278], ["O", 0.1458, 0.1782, 0.2879], ["O", 0.3489, 0.2077, 0.8028], ["O", 0.1611, 0.828, 0.278], ["O", 0.7477, 0.1071, 0.7349], ["O", 0.6034, 0.3188, 0.3515], ["O", 0.8237, 0.5773, 0.6952], ["Al", 0.0958, 0.4954, 0.7025], ["Al", 0.3914, 0.0872, 0.897], ["O", 0.9857, 0.8572, 0.0763], ["O", 0.1053, 0.0881, 0.8156], ["Y", 0.2004, 0.3762, 0.2646], ["N", 0.4094, 0.6977, 0.904], ["Al", 0.0333, 0.1987, 0.1872], ["O", 0.0173, 0.2758, 0.4526], ["Al", 0.5216, 0.5735, 0.6282], ["Al", 0.7282, 0.4789, 0.7552], ["Y", 0.833, 0.5805, 0.2908], ["Al", 0.0654, 0.7556, 0.6552], ["N", 0.1704, 0.1448, 0.5696], ["O", 0.3236, 0.9853, 0.7679], ["O", 0.6304, 0.7671, 0.8459], ["O", 0.06, 0.0983, 0.0728], ["Al", 0.7202, 0.4532, 0.0143], ["Y", 0.4438, 0.4094, 0.035], ["O", 0.2204, 0.5658, 0.2829], ["Y", 0.6885, 0.0139, 0.3233], ["Al", 0.1494, 0.6854, 0.2215], ["O", 0.8035, 0.4869, 0.8905]]}, "structure_after_r2scan": {"lattice_angstrom": [[11.57, 0.172, -0.112], [0.172, 11.589, 0.06], [-0.112, 0.06, 11.626]], "sites_fractional": [["Al", 0.6724, 0.0442, 0.6166], ["O", 0.5873, 0.5363, 0.7692], ["O", 0.7603, 0.7042, 0.1368], ["O", 0.8392, 0.9367, 0.2488], ["O", 0.6582, 0.3131, 0.0452], ["O", 0.2427, 0.7146, 0.0933], ["Al", 0.9043, 0.6153, 0.8314], ["Al", 0.6053, 0.4566, 0.3872], ["O", 0.4069, 0.7133, 0.3475], ["Y", 0.3706, 0.9015, 0.3545], ["O", 0.0496, 0.0055, 0.4312], ["O", 0.0589, 0.344, 0.1458], ["Y", 0.9154, 0.9974, 0.7148], ["Y", 0.6275, 0.8764, 0.9936], ["Y", 0.4035, 0.1349, 0.1777], ["O", 0.7082, 0.0458, 0.0077], ["O", 0.9242, 0.69, 0.9619], ["Y", 0.9799, 0.3839, 0.9764], ["O", 0.0166, 0.4698, 0.573], ["O", 0.3927, 0.4999, 0.6186], ["Al", 0.6215, 0.1643, 0.0417], ["Al", 0.3974, 0.6974, 0.0654], ["O", 0.7765, 0.9273, 0.5989], ["O", 0.3415, 0.9629, 0.1834], ["Al", 0.3788, 0.4061, 0.5071], ["Al", 0.1449, 0.1435, 0.9529], ["O", 0.527, 0.7644, 0.114], ["N", 0.0988, 0.9094, 0.6656], ["O", 0.5641, 0.8854, 0.3698], ["O", 0.4165, 0.5655, 0.1476], ["O", 0.348, 0.318, 0.1672], ["O", 0.8802, 0.2447, 0.9157], ["Y", 0.4763, 0.8552, 0.7486], ["O", 0.6205, 0.5232, 0.5231], ["Al", 0.5365, 0.2036, 0.4281], ["Y", 0.2279, 0.6511, 0.885], ["O", 0.7776, 0.7135, 0.4143], ["O", 0.5322, 0.0073, 0.6492], ["O", 0.2383, 0.3789, 0.453], ["Al", 0.0862, 0.153, 0.4284], ["Al", 0.375, 0.5804, 0.293], ["O", 0.8991, 0.9479, 0.8879], ["Y", 0.1876, 0.9102, 0.0905], ["O", 0.8222, 0.445, 0.1333], ["N", 0.1482, 0.8378, 0.9027], ["O", 0.4761, 0.18, 0.9987], ["Al", 0.8238, 0.2295, 0.7768], ["Al", 0.1811, 0.9458, 0.7949], ["O", 0.4416, 0.4725, 0.3823], ["O", 0.9448, 0.2056, 0.6823], ["Al", 0.0982, 0.2004, 0.7039], ["Al", 0.1239, 0.351, 0.5407], ["Al", 0.2603, 0.3319, 0.8277], ["Y", 0.5814, 0.7125, 0.4244], ["O", 0.7588, 0.3497, 0.7043], ["Al", 0.9901, 0.8252, 0.9138], ["N", 0.9925, 0.6675, 0.2283], ["O", 0.4966, 0.968, 0.9065], ["Y", 0.751, 0.2961, 0.2304], ["Al", 0.5547, 0.6343, 0.8861], ["Al", 0.9092, 0.7295, 0.1077], ["O", 0.8923, 0.1746, 0.208], ["Al", 0.1564, 0.9847, 0.5463], ["O", 0.0284, 0.5177, 0.8395], ["O", 0.3144, 0.4494, 0.904], ["O", 0.6636, 0.1224, 0.4814], ["O", 0.6175, 0.1351, 0.1935], ["O", 0.4494, 0.2689, 0.533], ["O", 0.9874, 0.753, 0.5247], ["N", 0.5997, 0.5473, 0.0135], ["N", 0.1619, 0.351, 0.6997], ["O", 0.5315, 0.7205, 0.6111], ["O", 0.447, 0.1046, 0.3604], ["O", 0.2733, 0.0696, 0.9892], ["O", 0.3008, 0.9548, 0.5174], ["O", 0.1561, 0.6377, 0.6993], ["Al", 0.6188, 0.64, 0.1396], ["O", 0.7831, 0.4196, 0.3819], ["Y", 0.3673, 0.1129, 0.6177], ["Y", 0.8149, 0.7406, 0.5924], ["Y", 0.8645, 0.3677, 0.5444], ["O", 0.9489, 0.7528, 0.7588], ["O", 0.1459, 0.2892, 0.9248], ["Y", 0.8829, 0.0264, 0.0738], ["Y", 0.9798, 0.8417, 0.3508], ["O", 0.6278, 0.5719, 0.2801], ["O", 0.1455, 0.1826, 0.2931], ["O", 0.349, 0.2066, 0.7985], ["O", 0.16, 0.8286, 0.2775], ["O", 0.7482, 0.1104, 0.7301], ["O", 0.5981, 0.3119, 0.345], ["O", 0.8209, 0.5825, 0.702], ["Al", 0.0934, 0.4987, 0.7028], ["Al", 0.3927, 0.0854, 0.8945], ["O", 0.9846, 0.8596, 0.0762], ["O", 0.106, 0.0892, 0.8152], ["Y", 0.2049, 0.375, 0.2635], ["N", 0.4067, 0.6955, 0.9046], ["Al", 0.0378, 0.2008, 0.1856], ["O", 0.0102, 0.2848, 0.4528], ["Al", 0.5206, 0.5686, 0.6311], ["Al", 0.7295, 0.4831, 0.7619], ["Y", 0.8338, 0.5801, 0.2896], ["Al", 0.0671, 0.7583, 0.6551], ["N", 0.1663, 0.1477, 0.5705], ["O", 0.3242, 0.9847, 0.7688], ["O", 0.6295, 0.7631, 0.8501], ["O", 0.0654, 0.0992, 0.0733], ["Al", 0.7225, 0.4504, 0.0178], ["Y", 0.4456, 0.4082, 0.0356], ["O", 0.2243, 0.5632, 0.2803], ["Y", 0.6836, 0.0054, 0.3256], ["Al", 0.1507, 0.6858, 0.2222], ["O", 0.8072, 0.4876, 0.8971]]}, "run_times": ["r²SCAN and HSE06 on the channel's crystal in our DFT code (4 atoms): 11 s on 16 vCPUs (Intel Xeon).", "melt, quench and vibrations of the glass with PET-MAD, 6 runs (114 atoms): 3,074 to 3,183 s each on 4 vCPUs (AMD EPYC).", "r²SCAN relaxation of the glass in our DFT code, 6 runs (114 atoms): 112 to 227 s each on 16 vCPUs (AMD EPYC).", "levels of the glass in our DFT code, once with HSE06 and twice with dielectric-dependent PBE0, 6 runs (114 atoms): 201 to 405 s each on 16 vCPUs (AMD EPYC, Intel Xeon).", "melt and quench of the insulator on the channel with PET-MAD, 10 runs (298 atoms): 1,437 to 3,565 s each on 16 vCPUs (AMD EPYC).", "r²SCAN relaxation of the stack in our DFT code, 10 runs (388 atoms): 409 to 1,476 s each on 16 vCPUs (AMD EPYC, Intel Xeon)."]}